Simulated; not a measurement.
{"subject": "Diffusion of Na along the Σ5 (210)[001] symmetric tilt boundary of Cu (fcc)", "series": ["Solutes and the host's own atoms diffusing along the Σ5 (210)[001] symmetric tilt boundary of Cu (fcc), in which the moving element changes", "Diffusion of Na along grain boundaries of Cu (fcc), in which the boundary changes", "Diffusion of Na along the Σ5 (210)[001] symmetric tilt boundary of metals, in which the host changes"], "method": "Plane-wave PAW r²SCAN, at a cutoff of 450 eV, with no spin–orbit coupling, zero-point energy, tunnelling or entropy. The periodic cell has 180 sites and one defect, 8.8 Å from its images. Its size is fixed, as are the atoms at its second boundary, 12.3 Å away. The perfect crystal's cell has 108 sites, and meshes that are about as dense. A learned potential proposed the defect's forms and the hops between them, some of several atoms at once, within about 4.5 Å of the boundary. An optimiser of ours then relaxed on r²SCAN's forces the forms that might be lowest, and the forms and saddles of the lowest routes, aiming at 0.03 eV/Å, on 4 k-points and with a Gaussian smearing of 0.25 eV. Those runs had no spin. It passed by those of the host's hops that the potential, corrected by the case's DFT results, put about 0.3 eV or more under their route's top. Hops in which atoms pass from site to site in a ring round the cell were left out. Each relaxed hop was traced from end to end, in steps that move no atom by more than about 1 Å, so a short one may have no points but its ends and its top. No frequencies were calculated. Each energy is a single point on 27 k-points, with a search for lower electronic states, extrapolated from a smearing of 0.15 eV. There the program solves a few k-points and interpolates to the rest, and the search's trials take a coarser mesh. The other methods are such single points on r²SCAN's deciding structures, on 27 k-points, scaled to their own volume of Cu: PBEsol (360 eV, lengths × 0.9964) and RPBE (360 eV, lengths × 1.0269). Lengths, charges and moments are r²SCAN's. A route is a chain of hops that carries Na on without end, at least partly along the named direction, and its migration barrier is its highest point over that defect's lowest form. A guest and its vacancy or extra atom travel together, within about half the cell's width, so routes on which they part are left out. Each activation energy counts from the lowest state in its own cell, so where the boundary binds the mover it can have a higher one than the crystal and still carry more. An activation energy adds the cost of forming that defect from the lowest state of Na in the same cell, with the host's atoms taken from or given to the perfect crystal.", "known_errors": "In random cases without a gap, a second search, twice as hard and on another potential, changed the easiest direction's value by 0.03 eV on average (2% of the mean value), and by over 0.1 eV in 4 of 32, and the other direction's by 0.02 eV on average (1% of the mean value), and by over 0.1 eV in 3 of 32. In tests, mostly of metals' grain boundaries, a new search in a cell of about twice the area changed the easiest direction's value by 0.15 eV on average (8% of the mean value), and by over 0.1 eV in 7 of 12, and the other direction's by 0.13 eV on average (6% of the mean value), and by over 0.1 eV in 3 of 11. One ordered boundary or interface at 0 K isn't a real one, which is more disordered and has many routes.", "lab_check": "This sort missed its lab check, of activation energies in metals. Differences between guests in one metal were off by 0.41 eV, or 148% of their measured size. Differences between metals' self-diffusion were off by 0.50 eV, or 54% of their measured size. Most guests' measurements are of the triple product, which includes segregation, and were compared with the route's top over the guest in the perfect crystal. The median of three of our higher-energy boundaries stood for a polycrystal. Each was taken in its easiest direction, though a real polycrystal needs the harder ones too.", "clean_boundary": {"method": "r²SCAN", "crystal": "fcc", "sigma": 5, "disorientation_deg": 36.87, "energy_J_m2": 0.999, "excess_volume_A": 0.35, "work_of_separation_J_m2": 2.86, "roomiest_hole_radius_A": 2.02, "roomiest_hole_radius_in_the_bulk_A": 1.79, "repeat_in_coincidence_cells": 1, "found_by": "A search of 1,082 trials on interatomic potentials, ranked by the learned PET-MAD, varied the grains' slide, the boundary's number of atoms and its repeat, at the crystal's composition. r²SCAN relaxed the lowest candidates, and this is the lowest of those that ended soundly, or the simplest that ties with it."}, "doubts": ["Some of these results are doubtful; see the notes after them."], "in_the_perfect_crystal": [{"defect": "Na on a site", "searched": {"PET-MAD": {"starts": 5, "forms": 1}, "r²SCAN": {"forms": 1}}, "forms": [{"form": "A", "Na": {"neighbours_A": {"Cu": [2.61, 2.61, 2.61, 2.61, 2.61, 2.61, 2.61, 2.61, 2.61, 2.61, 2.61, 2.61]}, "next_atom_beyond_those_A": 3.55, "Voronoi_volume_A3": 12.5, "from_the_nearest_Cu_site_A": 0.0, "Bader_charge_e": 0.74}, "over_the_lowest_form_eV": {"r²SCAN": 0.0}}], "lowest_form_over_the_lowest_state_of_Na_here_eV": {"r²SCAN": 0.0, "PBEsol": 0.0, "RPBE": 0.0}}, {"defect": "Na in place of Cu, with one Cu vacancy", "searched": {"PET-MAD": {"starts": 20, "forms": 6, "paths": 8}, "r²SCAN": {"forms": 2, "paths": 2}}, "forms": [{"form": "A", "Na": {"neighbours_A": {"Cu": [2.51, 2.51, 2.52, 2.52, 2.63, 2.63, 2.79, 2.79, 2.8, 2.8, 2.95, 3.2, 3.21]}, "next_atom_beyond_those_A": 3.61, "Voronoi_volume_A3": 14.6, "from_the_nearest_Cu_site_A": 0.47, "Bader_charge_e": 0.75}, "emptiest_Cu_site_before_it_was_emptied": {"neighbours_A": {"Cu": [2.53, 2.53, 2.53, 2.53, 2.53, 2.53, 2.53, 2.53, 2.53, 2.53, 2.53, 2.53]}, "next_atom_beyond_those_A": 3.58, "Voronoi_volume_A3": 11.4}, "nearest_atom_to_that_site_now_A": 2.06, "Na_to_that_A": 2.06, "over_the_lowest_form_eV": {"r²SCAN": 0.0}}, {"form": "B", "Na": {"neighbours_A": {"Cu": [2.6, 2.6, 2.6, 2.6, 2.6, 2.61, 2.61, 2.61, 2.62, 2.62, 2.62, 2.62]}, "next_atom_beyond_those_A": 3.54, "Voronoi_volume_A3": 12.6, "from_the_nearest_Cu_site_A": 0.02, "Bader_charge_e": 0.74}, "emptiest_Cu_site_before_it_was_emptied": {"neighbours_A": {"Cu": [2.53, 2.53, 2.53, 2.53, 2.53, 2.53, 2.53, 2.53, 2.53, 2.53, 2.53, 2.53]}, "next_atom_beyond_those_A": 3.58, "Voronoi_volume_A3": 11.4}, "nearest_atom_to_that_site_now_A": 2.43, "Na_to_that_A": 4.36, "over_the_lowest_form_eV": {"r²SCAN": 0.34}}], "lowest_form_over_the_lowest_state_of_Na_here_eV": {"r²SCAN": 0.81, "PBEsol": 0.9, "RPBE": 0.67}, "main_hops": [{"hop": 1, "between_forms": ["A", "A"], "atoms_that_move_A": [["Na", 1.6]], "Na_at_the_top": {"neighbours_A": {"Cu": [2.44, 2.44, 2.45, 2.45, 2.82, 2.82, 2.82, 2.82]}, "next_atom_beyond_those_A": 3.3, "Voronoi_volume_A3": 15.6, "Bader_charge_e": 0.76}, "top_over_its_two_ends_eV": {"r²SCAN": [0.09, 0.09]}, "top_over_the_lowest_form_eV": {"r²SCAN": 0.09}}, {"hop": 2, "between_forms": ["A", "B"], "atoms_that_move_A": [["Cu", 2.41]], "Cu_at_the_top": {"neighbours_A": {"Cu": [2.33, 2.34, 2.34, 2.35]}, "next_atom_beyond_those_A": 2.72, "Voronoi_volume_A3": 14.3, "Bader_charge_e": 0.03}, "top_over_its_two_ends_eV": {"r²SCAN": [0.8, 0.46]}, "top_over_the_lowest_form_eV": {"r²SCAN": 0.8}}], "lowest_route_in_any_direction": {"hops_in_a_repeat": 7, "repeat_A": 2.53, "highest_hop": 2, "migration_barrier_eV": {"r²SCAN": 0.8, "PBEsol": 0.82, "RPBE": 0.69}}}, {"defect": "Na as an interstitial, or on a site beside an interstitial Cu atom", "not_calculated": "The learned potential put this defect's forms, and any routes that it found, over 1 eV above another's."}], "at_the_boundary": [{"defect": "Na on a site", "searched": {"PET-MAD": {"starts": 22, "forms": 6}, "r²SCAN": {"forms": 2}}, "forms": [{"form": "A", "Na": {"height_A": 0.0, "neighbours_A": {"Cu": [2.71, 2.71, 2.71, 2.71, 2.72, 2.73, 2.73, 2.73, 2.74, 2.74, 2.78, 2.78]}, "next_atom_beyond_those_A": 3.5, "Voronoi_volume_A3": 14.9, "from_the_nearest_Cu_site_A": 0.02, "Bader_charge_e": 0.76}, "over_the_lowest_form_eV": {"r²SCAN": 0.0}}, {"form": "B", "Na": {"height_A": 1.22, "neighbours_A": {"Cu": [2.55, 2.56, 2.63, 2.65, 2.66, 2.75, 2.8, 2.82, 2.92, 2.92, 2.97, 3.07, 3.16, 3.16, 3.17]}, "next_atom_beyond_those_A": 3.54, "Voronoi_volume_A3": 14.8, "from_the_nearest_Cu_site_A": 0.5, "Bader_charge_e": 0.76}, "over_the_lowest_form_eV": {"r²SCAN": 0.03}}], "lowest_form_over_the_lowest_state_of_Na_here_eV": {"r²SCAN": 0.59, "PBEsol": 0.59, "RPBE": 0.57}}, {"defect": "Na in place of Cu, with one Cu vacancy", "searched": {"PET-MAD": {"starts": 219, "forms": 152, "paths": 208}, "r²SCAN": {"forms": 23, "paths": 20, "further_tops_looked_at": 9}}, "forms": [{"form": "A", "Na": {"height_A": 0.0, "neighbours_A": {"Cu": [2.72, 2.73, 2.75, 2.87, 2.88, 2.89, 2.9, 2.95, 2.95, 3.15, 3.15, 3.15, 3.16, 3.34, 3.34]}, "next_atom_beyond_those_A": 3.71, "Voronoi_volume_A3": 17.3, "from_the_nearest_Cu_site_A": 1.13, "Bader_charge_e": 0.79}, "emptiest_Cu_site_before_it_was_emptied": {"height_A": 1.13, "neighbours_A": {"Cu": [2.27, 2.4, 2.44, 2.44, 2.45, 2.45, 2.47, 2.62, 2.62, 2.7]}, "next_atom_beyond_those_A": 3.44, "Voronoi_volume_A3": 11.8}, "nearest_atom_to_that_site_now_A": 1.13, "Na_to_that_A": 1.13, "over_the_lowest_form_eV": {"r²SCAN": 0.0}}, {"form": "B", "Na": {"height_A": 1.25, "neighbours_A": {"Cu": [2.62, 2.65, 2.65, 2.69, 2.76, 2.77, 2.88, 2.89, 2.93, 2.99, 3.01, 3.07, 3.23]}, "next_atom_beyond_those_A": 3.3, "Voronoi_volume_A3": 15.9, "from_the_nearest_Cu_site_A": 0.44, "Bader_charge_e": 0.77}, "emptiest_Cu_site_before_it_was_emptied": {"height_A": 1.13, "neighbours_A": {"Cu": [2.27, 2.4, 2.44, 2.44, 2.45, 2.45, 2.47, 2.62, 2.62, 2.7]}, "next_atom_beyond_those_A": 3.44, "Voronoi_volume_A3": 11.8}, "nearest_atom_to_that_site_now_A": 1.63, "Na_to_that_A": 2.49, "host_atoms_well_off_their_sites": 1, "over_the_lowest_form_eV": {"r²SCAN": 0.72}}, {"form": "C", "Na": {"height_A": 1.22, "neighbours_A": {"Cu": [2.65, 2.66, 2.72, 2.75, 2.83, 2.84, 2.86, 2.92, 2.93, 2.95, 3.0, 3.04, 3.06, 3.08, 3.15, 3.31]}, "next_atom_beyond_those_A": 3.39, "Voronoi_volume_A3": 15.8, "from_the_nearest_Cu_site_A": 0.54, "Bader_charge_e": 0.78}, "emptiest_Cu_site_before_it_was_emptied": {"height_A": 1.67, "neighbours_A": {"Cu": [2.45, 2.45, 2.47, 2.53, 2.53, 2.59, 2.6, 2.6, 2.6, 2.61, 2.61]}, "next_atom_beyond_those_A": 3.34, "Voronoi_volume_A3": 12.5}, "nearest_atom_to_that_site_now_A": 1.29, "Na_to_that_A": 4.12, "host_atoms_well_off_their_sites": 5, "over_the_lowest_form_eV": {"r²SCAN": 0.74}}, {"form": "D", "Na": {"height_A": 0.87, "neighbours_A": {"Cu": [2.66, 2.67, 2.71, 2.76, 2.76, 2.78, 2.87, 2.9, 3.03, 3.05, 3.18, 3.2, 3.26]}, "next_atom_beyond_those_A": 3.45, "Voronoi_volume_A3": 17.4, "from_the_nearest_Cu_site_A": 0.99, "Bader_charge_e": 0.78}, "emptiest_Cu_site_before_it_was_emptied": {"height_A": 0.0, "neighbours_A": {"Cu": [2.6, 2.6, 2.6, 2.6, 2.62, 2.62, 2.62, 2.62, 2.65, 2.65, 2.7, 2.7]}, "next_atom_beyond_those_A": 3.55, "Voronoi_volume_A3": 13.3}, "nearest_atom_to_that_site_now_A": 1.76, "Na_to_that_A": 1.76, "host_atoms_well_off_their_sites": 2, "over_the_lowest_form_eV": {"r²SCAN": 1.37}}, {"form": "E", "Na": {"height_A": 0.22, "neighbours_A": {"Cu": [2.63, 2.65, 2.67, 2.68, 2.72, 2.75, 2.75, 2.91, 2.95, 2.96, 3.03, 3.23]}, "next_atom_beyond_those_A": 3.49, "Voronoi_volume_A3": 17.0, "from_the_nearest_Cu_site_A": 0.46, "Bader_charge_e": 0.77}, "emptiest_Cu_site_before_it_was_emptied": {"height_A": 1.67, "neighbours_A": {"Cu": [2.45, 2.45, 2.47, 2.53, 2.53, 2.59, 2.6, 2.6, 2.6, 2.61, 2.61]}, "next_atom_beyond_those_A": 3.34, "Voronoi_volume_A3": 12.5}, "nearest_atom_to_that_site_now_A": 2.15, "Na_to_that_A": 2.15, "over_the_lowest_form_eV": {"r²SCAN": 1.38}}, {"form": "F", "Na": {"height_A": 0.91, "neighbours_A": {"Cu": [2.64, 2.68, 2.78, 2.78, 2.79, 2.82, 2.84, 2.89, 3.02, 3.08, 3.2, 3.23, 3.26, 3.36, 3.42, 3.44]}, "next_atom_beyond_those_A": 3.83, "Voronoi_volume_A3": 17.7, "from_the_nearest_Cu_site_A": 0.92, "Bader_charge_e": 0.78}, "emptiest_Cu_site_before_it_was_emptied": {"height_A": 0.0, "neighbours_A": {"Cu": [2.6, 2.6, 2.6, 2.6, 2.62, 2.62, 2.62, 2.62, 2.65, 2.65, 2.7, 2.7]}, "next_atom_beyond_those_A": 3.55, "Voronoi_volume_A3": 13.3}, "nearest_atom_to_that_site_now_A": 1.84, "Na_to_that_A": 1.84, "host_atoms_well_off_their_sites": 2, "over_the_lowest_form_eV": {"r²SCAN": 1.4}}, {"form": "G", "Na": {"height_A": 0.88, "neighbours_A": {"Cu": [2.34, 2.54, 2.59, 2.62, 2.64, 2.69, 2.7, 2.78, 2.8, 2.82]}, "next_atom_beyond_those_A": 3.3, "Voronoi_volume_A3": 14.3, "from_the_nearest_Cu_site_A": 0.36, "Bader_charge_e": 0.75}, "emptiest_Cu_site_before_it_was_emptied": {"height_A": 1.13, "neighbours_A": {"Cu": [2.27, 2.4, 2.44, 2.44, 2.45, 2.45, 2.47, 2.62, 2.62, 2.7]}, "next_atom_beyond_those_A": 3.44, "Voronoi_volume_A3": 11.8}, "nearest_atom_to_that_site_now_A": 1.58, "Na_to_that_A": 4.64, "over_the_lowest_form_eV": {"r²SCAN": 1.62}}], "lowest_form_over_the_lowest_state_of_Na_here_eV": {"r²SCAN": 0.0, "PBEsol": 0.0, "RPBE": 0.0}, "main_hops": [{"hop": 1, "between_forms": ["D", "E"], "atoms_that_move_A": [["Na", 1.3], ["Cu", 1.26]], "Na_at_the_top": {"height_A": 0.86, "neighbours_A": {"Cu": [2.55, 2.62, 2.7, 2.72, 2.76, 2.84, 2.87, 2.96, 3.1, 3.11, 3.13, 3.13]}, "next_atom_beyond_those_A": 3.29, "Voronoi_volume_A3": 17.3, "Bader_charge_e": 0.78}, "top_over_its_two_ends_eV": {"r²SCAN": [0.1, 0.08]}, "top_over_the_lowest_form_eV": {"r²SCAN": 1.46}}, {"hop": 2, "between_forms": ["D", "one that isn't listed"], "atoms_that_move_A": [["Cu", 2.09], ["Cu", 1.06]], "Cu_at_the_top": {"height_A": 0.78, "neighbours_A": {"Cu": [2.25, 2.31, 2.36, 2.48, 2.54, 2.68]}, "next_atom_beyond_those_A": 2.9, "Voronoi_volume_A3": 14.1, "Bader_charge_e": -0.02}, "top_over_the_lowest_form_eV": {"r²SCAN": 1.51}}, {"hop": 3, "between_forms": ["one that isn't listed", "F"], "atoms_that_move_A": [["Cu", 1.37]], "Cu_at_the_top": {"height_A": 1.13, "neighbours_A": {"Cu": [2.33, 2.34, 2.34, 2.48, 2.54, 2.64, 2.8, 2.8, 2.83, 2.88]}, "next_atom_beyond_those_A": 3.04, "Voronoi_volume_A3": 12.9, "Bader_charge_e": 0.07}, "top_over_the_lowest_form_eV": {"r²SCAN": 1.52}}, {"hop": 4, "between_forms": ["F", "C"], "atoms_that_move_A": [["Cu", 2.4], ["Cu", 1.55], ["Cu", 1.1], ["Cu", 0.89]], "Cu_at_the_top": {"height_A": 0.8, "neighbours_A": {"Cu": [2.25, 2.26, 2.41, 2.49, 2.55, 2.61, 2.67], "Na": [2.68]}, "next_atom_beyond_those_A": 2.95, "Voronoi_volume_A3": 13.5, "Bader_charge_e": -0.06}, "top_over_its_two_ends_eV": {"r²SCAN": [0.16, 0.82]}, "top_over_the_lowest_form_eV": {"r²SCAN": 1.56}}, {"hop": 5, "between_forms": ["A", "G"], "atoms_that_move_A": [["Cu", 2.26], ["Cu", 2.17], ["Cu", 1.59], ["Na", 0.9]], "Na_at_the_top": {"height_A": 0.88, "neighbours_A": {"Cu": [2.34, 2.54, 2.59, 2.62, 2.64, 2.69, 2.7, 2.78, 2.8, 2.82]}, "next_atom_beyond_those_A": 3.3, "Voronoi_volume_A3": 14.3, "Bader_charge_e": 0.75}, "top": "Its higher end, as no barrier was found between the two.", "top_over_its_two_ends_eV": {"r²SCAN": [1.62, 0.0]}, "top_over_the_lowest_form_eV": {"r²SCAN": 1.62}}, {"hop": 6, "between_forms": ["B", "G"], "atoms_that_move_A": [["Na", 2.76], ["Cu", 2.46], ["Cu", 1.15], ["Cu", 0.86]], "Na_at_the_top": {"height_A": 0.99, "neighbours_A": {"Cu": [2.35, 2.56, 2.6, 2.6, 2.6, 2.68, 2.69, 2.74, 2.85, 2.86]}, "next_atom_beyond_those_A": 3.44, "Voronoi_volume_A3": 14.3, "Bader_charge_e": 0.74}, "top_over_its_two_ends_eV": {"r²SCAN": [0.9, 0.01]}, "top_over_the_lowest_form_eV": {"r²SCAN": 1.62}}], "lowest_route_along_[001]": {"highest_hop": 4, "migration_barrier_eV": {"r²SCAN": 1.56, "PBEsol": 1.66, "RPBE": 1.35}}, "lowest_route_along_[1-20]": {"highest_hop": 6, "migration_barrier_eV": {"r²SCAN": 1.62, "PBEsol": 1.66, "RPBE": 1.45}}}, {"defect": "Na as an interstitial, or on a site beside an interstitial Cu atom", "searched": {"PET-MAD": {"starts": 146, "forms": 46, "paths": 291}, "r²SCAN": {"forms": 15, "paths": 10}}, "forms": [{"form": "A", "Na": {"height_A": 0.0, "neighbours_A": {"Cu": [2.72, 2.74, 2.78, 2.92, 2.92, 2.97, 2.97, 3.06, 3.07, 3.23, 3.23, 3.25, 3.25, 3.33]}, "next_atom_beyond_those_A": 3.46, "Voronoi_volume_A3": 18.2, "from_the_nearest_Cu_site_A": 1.14, "Bader_charge_e": 0.79}, "Cu_atom_farthest_off_a_site": {"height_A": 0.0, "neighbours_A": {"Cu": [2.27, 2.27, 2.35, 2.35, 2.36, 2.36, 2.38, 2.49, 2.55, 2.91, 2.92]}, "next_atom_beyond_those_A": 3.51, "Voronoi_volume_A3": 10.5, "from_the_nearest_Cu_site_A": 1.99}, "Na_to_that_A": 5.36, "host_atoms_well_off_their_sites": 2, "over_the_lowest_form_eV": {"r²SCAN": 0.0}}, {"form": "B", "Na": {"height_A": 0.0, "neighbours_A": {"Cu": [2.67, 2.67, 2.71, 2.72, 2.72, 2.75, 2.76, 2.77, 2.77, 2.84, 2.84, 2.86, 2.86]}, "next_atom_beyond_those_A": 3.47, "Voronoi_volume_A3": 15.0, "from_the_nearest_Cu_site_A": 0.06, "Bader_charge_e": 0.76}, "Cu_atom_farthest_off_a_site": {"height_A": 0.0, "neighbours_A": {"Cu": [2.3, 2.3, 2.33, 2.34, 2.34, 2.36, 2.36, 2.58, 2.84, 2.85], "Na": [2.71]}, "next_atom_beyond_those_A": 3.69, "Voronoi_volume_A3": 10.6, "from_the_nearest_Cu_site_A": 1.99}, "Na_to_that_A": 2.71, "host_atoms_well_off_their_sites": 1, "over_the_lowest_form_eV": {"r²SCAN": 0.23}}, {"form": "C", "Na": {"height_A": 0.0, "neighbours_A": {"Cu": [2.47, 2.5]}, "next_atom_beyond_those_A": 2.76, "Voronoi_volume_A3": 16.8, "from_the_nearest_Cu_site_A": 1.33, "Bader_charge_e": 0.78}, "Cu_atom_farthest_off_a_site": {"height_A": 0.0, "neighbours_A": {"Cu": [2.26, 2.26, 2.35, 2.35, 2.37, 2.38, 2.4, 2.55, 2.68, 2.91, 2.91]}, "next_atom_beyond_those_A": 3.3, "Voronoi_volume_A3": 10.8, "from_the_nearest_Cu_site_A": 1.99}, "Na_to_that_A": 3.3, "host_atoms_well_off_their_sites": 3, "over_the_lowest_form_eV": {"r²SCAN": 0.51}}, {"form": "D", "Na": {"height_A": 0.85, "neighbours_A": {"Cu": [2.35, 2.6, 2.6, 2.66, 2.72, 2.73, 2.74, 2.78, 2.88, 2.89]}, "next_atom_beyond_those_A": 3.16, "Voronoi_volume_A3": 14.7, "from_the_nearest_Cu_site_A": 0.32, "Bader_charge_e": 0.75}, "Cu_atom_farthest_off_a_site": {"height_A": 0.09, "neighbours_A": {"Cu": [2.25, 2.26, 2.4, 2.4, 2.41, 2.42, 2.44, 2.45, 2.58, 2.72]}, "next_atom_beyond_those_A": 3.2, "Voronoi_volume_A3": 10.8, "from_the_nearest_Cu_site_A": 1.71}, "Na_to_that_A": 3.34, "host_atoms_well_off_their_sites": 2, "over_the_lowest_form_eV": {"r²SCAN": 0.76}}, {"form": "E", "Na": {"height_A": 0.12, "neighbours_A": {"Cu": [2.6, 2.66, 2.71, 2.73, 2.75, 2.79, 2.83, 2.85, 2.86, 3.02, 3.02, 3.03, 3.09, 3.15]}, "next_atom_beyond_those_A": 3.35, "Voronoi_volume_A3": 16.0, "from_the_nearest_Cu_site_A": 0.26, "Bader_charge_e": 0.77}, "Cu_atom_farthest_off_a_site": {"height_A": 0.01, "neighbours_A": {"Cu": [2.3, 2.31, 2.31, 2.32, 2.32, 2.35, 2.38, 2.52, 2.86, 2.94], "Na": [2.73]}, "next_atom_beyond_those_A": 3.7, "Voronoi_volume_A3": 10.6, "from_the_nearest_Cu_site_A": 2.0}, "Na_to_that_A": 2.73, "host_atoms_well_off_their_sites": 2, "over_the_lowest_form_eV": {"r²SCAN": 0.94}}], "lowest_form_over_the_lowest_state_of_Na_here_eV": {"r²SCAN": 0.5, "PBEsol": 0.54, "RPBE": 0.44}, "main_hops": [{"hop": 1, "between_forms": ["C", "D"], "atoms_that_move_A": [["Cu", 2.44], ["Na", 1.14]], "Na_at_the_top": {"height_A": 0.61, "neighbours_A": {"Cu": [2.31, 2.5, 2.51, 2.59, 2.77, 2.96, 2.96, 2.96]}, "next_atom_beyond_those_A": 3.04, "Voronoi_volume_A3": 15.2, "Bader_charge_e": 0.76}, "top_over_its_two_ends_eV": {"r²SCAN": [0.73, 0.48]}, "top_over_the_lowest_form_eV": {"r²SCAN": 1.24}}, {"hop": 2, "between_forms": ["E", "B"], "atoms_that_move_A": [["Cu", 2.65], ["Cu", 2.14]], "Cu_at_the_top": {"height_A": 1.73, "neighbours_A": {"Cu": [2.26, 2.32, 2.37, 2.49, 2.54, 2.67], "Na": [2.6]}, "next_atom_beyond_those_A": 2.89, "Voronoi_volume_A3": 13.4, "Bader_charge_e": -0.03}, "top_over_its_two_ends_eV": {"r²SCAN": [0.39, 1.09]}, "top_over_the_lowest_form_eV": {"r²SCAN": 1.33}}], "lowest_route_along_[001]": {"hops_in_a_repeat": 8, "repeat_A": {"[001]": 1.79, "[1-20]": 4.0}, "highest_hop": 2, "migration_barrier_eV": {"r²SCAN": 1.33, "PBEsol": 1.31, "RPBE": 1.2}}, "lowest_route_along_[1-20]": {"hops_in_a_repeat": 8, "repeat_A": {"[001]": 1.79, "[1-20]": 4.0}, "highest_hop": 2, "migration_barrier_eV": {"r²SCAN": 1.33, "PBEsol": 1.31, "RPBE": 1.2}}}], "result": {"in the perfect crystal": {"carried_in_r²SCAN_by": "Na in place of Cu, with one Cu vacancy", "activation_energy_eV": {"r²SCAN": 1.61, "PBEsol": 1.72, "RPBE": 1.37}}, "along [001]": {"carried_in_r²SCAN_by": "Na in place of Cu, with one Cu vacancy", "activation_energy_eV": {"r²SCAN": 1.56, "PBEsol": 1.66, "RPBE": 1.35}}, "along [1-20]": {"carried_in_r²SCAN_by": "Na in place of Cu, with one Cu vacancy", "activation_energy_eV": {"r²SCAN": 1.62, "PBEsol": 1.66, "RPBE": 1.45}}, "segregation_energy_eV_negative_if_bound": {"r²SCAN": -1.43, "PBEsol": -1.42, "RPBE": -1.35}, "easiest_top_over_the_lowest_state_in_the_perfect_crystal_eV": {"r²SCAN": 0.13, "PBEsol": 0.23, "RPBE": 0.0}, "easiest_direction_less_the_perfect_crystal_eV": {"r²SCAN": -0.05, "PBEsol": -0.06, "RPBE": -0.02}, "agreement": "In PBEsol the activation energy is lower along the boundary. In r²SCAN and RPBE the difference is within 0.05 eV of zero. They span 0.04 eV, or 67% of the largest.", "with_the_segregation_energy_counted": {"about": "That difference plus the segregation energy is the change in the activation energy of the flux of Na, while it's dilute and in equilibrium with the perfect crystal. A strongly bound one soon fills its sites, and then gains less.", "easiest_direction_less_the_perfect_crystal_eV": {"r²SCAN": -1.48, "PBEsol": -1.49, "RPBE": -1.37}, "agreement": "The methods agree on the sign. In r²SCAN, PBEsol and RPBE that flux has a lower activation energy along the boundary. They span 0.12 eV, or 8% of the largest."}, "log10_rates": {"about": "The common logarithm of (kT/h) exp(−E/kT), per second, with that activation energy as E. The prefactor is assumed, and entropies and correlation are left out, so it may be off by a few powers of ten.", "at_100_C": {"easiest direction": {"r²SCAN": -8.2, "PBEsol": -9.5, "RPBE": -5.3, "spread": 4.2}, "perfect crystal": {"r²SCAN": -8.9, "PBEsol": -10.3, "RPBE": -5.6, "spread": 4.7}}, "at_400_C": {"easiest direction": {"r²SCAN": 1.5, "PBEsol": 0.7, "RPBE": 3.0, "spread": 2.3}, "perfect crystal": {"r²SCAN": 1.1, "PBEsol": 0.3, "RPBE": 2.9, "spread": 2.6}}}}, "structures": {"of": "Na in place of Cu, with one Cu vacancy, at the boundary, relaxed in r²SCAN", "cell_A": [[10.727, 0.0, 0.0], [3.5757, 7.9954, 0.0], [0.0, 0.0, 24.6857]], "boundary_at_z_A": 12.34, "symbols": "Cu Cu Cu Cu Cu Cu Cu Cu Cu Cu Cu Cu Cu Cu Cu Cu Cu Cu Cu Cu Cu Cu Cu Cu Cu Cu Cu Cu Cu Cu Cu Cu Cu Cu Cu Cu Cu Cu Cu Cu Cu Cu Cu Cu Cu Cu Cu Cu Cu Cu Cu Cu Cu Cu Cu Cu Cu Cu Cu Cu Cu Cu Cu Cu Cu Cu Cu Cu Cu Cu Cu Cu Cu Cu Cu Cu Cu Cu Cu Cu Cu Cu Cu Cu Cu Cu Cu Cu Cu Cu Cu Cu Cu Cu Cu Cu Cu Cu Cu Cu Cu Cu Cu Cu Cu Cu Cu Cu Cu Cu Cu Cu Cu Cu Cu Cu Cu Cu Cu Cu Cu Cu Cu Cu Cu Cu Cu Cu Cu Cu Cu Cu Cu Cu Cu Cu Cu Cu Cu Cu Cu Cu Cu Cu Cu Cu Cu Cu Cu Cu Cu Cu Cu Cu Cu Cu Cu Cu Cu Cu Cu Cu Cu Cu Cu Cu Cu Cu Cu Cu Cu Cu Cu Cu Cu Cu Cu Cu Na", "lowest_form_A": [[-0.89, 3.9, 0.0], [0.89, 2.36, 1.13], [2.68, 0.77, 1.67], [2.68, 0.77, 23.01], [0.89, 2.36, 23.55], [2.68, 3.9, 0.0], [4.47, 2.36, 1.13], [6.26, 0.77, 1.67], [6.26, 0.77, 23.01], [4.47, 2.36, 23.55], [0.89, 7.9, 0.0], [2.68, 6.36, 1.13], [4.47, 4.77, 1.67], [4.47, 4.77, 23.01], [2.68, 6.36, 23.55], [6.26, 3.9, 0.0], [8.04, 2.36, 1.13], [9.83, 0.77, 1.67], [9.83, 0.77, 23.01], [8.04, 2.36, 23.55], [4.47, 7.9, 0.0], [6.26, 6.36, 1.13], [8.04, 4.77, 1.67], [8.04, 4.77, 23.01], [6.26, 6.36, 23.55], [8.04, 7.9, 0.0], [9.83, 6.36, 1.13], [11.62, 4.77, 1.67], [11.62, 4.77, 23.01], [9.83, 6.36, 23.55], [-0.89, 3.21, 2.57], [0.89, 1.57, 3.41], [0.89, 3.99, 4.17], [-0.89, 2.39, 4.99], [0.89, 0.79, 5.79], [0.89, 3.19, 6.6], [2.65, 1.59, 7.41], [0.89, -0.0, 8.22], [0.89, 2.39, 9.08], [2.62, 0.79, 9.86], [-0.89, 3.24, 10.68], [2.91, -0.16, 12.34], [0.92, -0.79, 13.94], [-0.89, 3.24, 14.0], [2.62, 0.79, 14.83], [0.89, 2.39, 15.61], [0.89, -0.0, 16.47], [2.65, 1.59, 17.28], [0.89, 3.19, 18.09], [0.89, 0.79, 18.89], [-0.89, 2.39, 19.7], [0.89, 3.99, 20.51], [0.89, 1.57, 21.28], [-0.89, 3.21, 22.12], [2.68, 3.2, 2.57], [4.47, 1.57, 3.41], [4.47, 3.98, 4.16], [2.67, 2.39, 4.98], [4.46, 0.8, 5.79], [4.46, 3.19, 6.57], [6.26, 1.59, 7.38], [4.45, 0.01, 8.17], [4.45, 2.4, 8.95], [6.25, 0.79, 9.77], [2.67, 3.24, 10.68], [4.44, 1.61, 11.21], [6.23, 0.07, 12.34], [4.44, 1.62, 13.47], [2.67, 3.24, 14.01], [6.25, 0.79, 14.91], [4.45, 2.41, 15.74], [4.45, 0.01, 16.52], [6.26, 1.59, 17.3], [4.46, 3.19, 18.11], [4.46, 0.8, 18.9], [2.67, 2.39, 19.7], [4.47, 3.98, 20.52], [4.47, 1.57, 21.28], [2.68, 3.21, 22.12], [0.89, 7.21, 2.56], [2.68, 5.57, 3.41], [2.68, 7.99, 4.16], [0.9, 6.4, 4.97], [2.68, 4.78, 5.79], [2.69, 7.2, 6.56], [4.46, 5.58, 7.38], [2.66, 3.99, 8.21], [2.7, 6.42, 8.94], [4.48, 4.76, 9.77], [0.86, 7.19, 10.61], [2.72, 5.63, 11.2], [4.47, 4.04, 12.34], [2.72, 5.63, 13.49], [0.86, 7.19, 14.08], [4.48, 4.77, 14.92], [2.7, 6.42, 15.74], [2.66, 3.99, 16.48], [4.46, 5.58, 17.31], [2.69, 7.2, 18.12], [2.68, 4.79, 18.89], [0.9, 6.4, 19.72], [2.68, 7.99, 20.53], [2.68, 5.57, 21.28], [0.89, 7.21, 22.12], [6.26, 3.21, 2.57], [8.05, 1.57, 3.41], [8.05, 3.99, 4.17], [6.26, 2.39, 4.98], [8.06, 0.8, 5.79], [8.06, 3.19, 6.58], [9.86, 1.59, 7.42], [8.06, 0.01, 8.19], [8.07, 2.4, 8.95], [9.9, 0.77, 9.88], [6.26, 3.18, 10.67], [8.06, 1.6, 11.21], [9.62, -0.13, 12.34], [8.06, 1.61, 13.47], [6.26, 3.18, 14.02], [9.9, 0.77, 14.81], [8.06, 2.4, 15.73], [8.06, 0.01, 16.5], [9.86, 1.59, 17.27], [8.06, 3.19, 18.11], [8.06, 0.8, 18.89], [6.26, 2.39, 19.71], [8.05, 3.99, 20.52], [8.05, 1.57, 21.28], [6.26, 3.2, 22.12], [4.47, 7.2, 2.56], [6.26, 5.57, 3.41], [6.25, 7.99, 4.16], [4.47, 6.39, 4.97], [6.26, 4.78, 5.79], [6.24, 7.19, 6.56], [8.04, 5.59, 7.37], [6.26, 3.98, 8.18], [6.24, 6.42, 8.94], [8.04, 4.76, 9.75], [4.5, 7.21, 10.74], [6.28, 5.58, 11.2], [8.05, 4.03, 12.34], [6.28, 5.58, 13.48], [8.04, 4.76, 14.94], [6.24, 6.42, 15.75], [6.25, 3.98, 16.5], [8.04, 5.59, 17.32], [6.24, 7.19, 18.13], [6.25, 4.78, 18.9], [4.47, 6.39, 19.72], [6.25, 7.99, 20.53], [6.26, 5.56, 21.28], [4.47, 7.2, 22.12], [8.05, 7.21, 2.56], [9.83, 5.57, 3.41], [9.83, 7.99, 4.16], [8.04, 6.39, 4.97], [9.84, 4.79, 5.8], [9.83, 7.2, 6.55], [11.63, 5.6, 7.38], [9.85, 3.99, 8.2], [9.83, 6.42, 8.91], [11.61, 4.79, 9.79], [8.04, 7.21, 10.56], [9.76, 5.65, 11.2], [11.6, 4.44, 12.34], [9.76, 5.65, 13.48], [8.04, 7.21, 14.12], [11.61, 4.78, 14.89], [9.82, 6.42, 15.78], [9.85, 3.99, 16.49], [11.63, 5.6, 17.31], [9.83, 7.2, 18.13], [9.84, 4.79, 18.89], [8.04, 6.39, 19.72], [9.83, 7.99, 20.53], [9.84, 5.57, 21.28], [8.04, 7.2, 22.12], [0.91, 1.69, 12.34]], "top_of_the_easiest_route_A": [[-0.89, 3.9, 0.0], [0.89, 2.36, 1.13], [2.68, 0.77, 1.67], [2.68, 0.77, 23.01], [0.89, 2.36, 23.55], [2.68, 3.9, 0.0], [4.47, 2.36, 1.13], [6.26, 0.77, 1.67], [6.26, 0.77, 23.01], [4.47, 2.36, 23.55], [0.89, 7.9, 0.0], [2.68, 6.36, 1.13], [4.47, 4.77, 1.67], [4.47, 4.77, 23.01], [2.68, 6.36, 23.55], [6.26, 3.9, 0.0], [8.04, 2.36, 1.13], [9.83, 0.77, 1.67], [9.83, 0.77, 23.01], [8.04, 2.36, 23.55], [4.47, 7.9, 0.0], [6.26, 6.36, 1.13], [8.04, 4.77, 1.67], [8.04, 4.77, 23.01], [6.26, 6.36, 23.55], [8.04, 7.9, 0.0], [9.83, 6.36, 1.13], [11.62, 4.77, 1.67], [11.62, 4.77, 23.01], [9.83, 6.36, 23.55], [-0.9, 3.21, 2.56], [0.87, 1.56, 3.39], [0.87, 3.98, 4.15], [-0.93, 2.38, 4.96], [0.84, 0.78, 5.75], [0.84, 3.19, 6.55], [2.63, 1.6, 7.29], [0.86, -0.02, 8.12], [0.82, 2.44, 8.93], [2.59, 0.88, 9.65], [0.94, 1.59, 11.21], [2.71, 0.03, 12.38], [0.94, 1.61, 13.48], [-0.83, 3.14, 14.16], [2.73, 0.73, 14.93], [0.95, 2.36, 15.79], [0.93, -0.04, 16.5], [2.72, 1.56, 17.33], [0.92, 3.17, 18.14], [0.92, 0.77, 18.91], [-0.88, 2.38, 19.72], [0.91, 3.98, 20.54], [0.91, 1.56, 21.28], [-0.89, 3.2, 22.12], [2.68, 3.21, 2.55], [4.47, 1.57, 3.4], [4.45, 3.98, 4.15], [2.65, 2.39, 4.94], [4.46, 0.78, 5.74], [4.44, 3.18, 6.53], [6.24, 1.57, 7.34], [4.41, -0.01, 8.09], [4.41, 2.41, 8.88], [6.09, 0.8, 9.69], [2.62, 3.24, 10.6], [4.36, 1.71, 11.2], [6.05, 0.14, 12.35], [4.47, 1.62, 13.49], [2.74, 3.19, 14.1], [6.28, 0.76, 14.9], [4.51, 2.38, 15.77], [4.51, -0.04, 16.51], [6.29, 1.56, 17.32], [4.51, 3.17, 18.14], [4.5, 0.77, 18.91], [2.7, 2.38, 19.72], [4.49, 3.98, 20.54], [4.48, 1.56, 21.29], [2.69, 3.2, 22.13], [0.89, 7.2, 2.56], [2.66, 5.56, 3.4], [2.65, 7.97, 4.16], [0.87, 6.37, 4.98], [2.63, 4.77, 5.79], [2.63, 7.16, 6.58], [4.43, 5.55, 7.36], [2.63, 3.99, 8.19], [2.68, 6.36, 8.94], [4.53, 4.7, 9.78], [0.63, 6.47, 11.7], [2.79, 5.59, 11.18], [4.51, 4.05, 12.35], [2.7, 5.63, 13.47], [0.92, 7.21, 14.09], [4.51, 4.75, 14.9], [2.72, 6.39, 15.76], [2.74, 3.97, 16.55], [4.51, 5.56, 17.32], [2.71, 7.17, 18.14], [2.71, 4.77, 18.92], [0.91, 6.38, 19.73], [2.7, 7.98, 20.54], [2.7, 5.56, 21.29], [0.9, 7.2, 22.13], [6.26, 3.21, 2.56], [8.03, 1.56, 3.4], [8.04, 3.99, 4.16], [6.25, 2.39, 4.96], [8.03, 0.77, 5.8], [8.04, 3.18, 6.57], [9.79, 1.58, 7.39], [8.01, -0.05, 8.3], [8.02, 2.33, 9.0], [9.92, 0.71, 9.75], [6.34, 3.09, 10.73], [7.97, 0.83, 11.04], [9.93, 0.0, 12.34], [8.06, 1.54, 13.34], [6.3, 3.17, 14.0], [9.86, 0.74, 14.89], [8.07, 2.36, 15.68], [8.07, -0.03, 16.52], [9.85, 1.56, 17.31], [8.07, 3.16, 18.11], [8.07, 0.77, 18.91], [6.28, 2.37, 19.73], [8.06, 3.97, 20.53], [8.06, 1.56, 21.29], [6.26, 3.2, 22.13], [4.46, 7.2, 2.56], [6.25, 5.57, 3.4], [6.24, 7.98, 4.14], [4.43, 6.38, 4.96], [6.24, 4.78, 5.77], [6.22, 7.18, 6.51], [8.03, 5.6, 7.33], [6.23, 3.93, 8.14], [6.19, 6.4, 8.87], [7.95, 4.77, 9.62], [4.55, 7.18, 10.64], [6.33, 5.56, 11.19], [6.31, 5.58, 13.46], [4.52, 7.18, 14.04], [8.1, 4.74, 14.89], [6.3, 6.37, 15.74], [6.3, 3.96, 16.49], [8.07, 5.56, 17.32], [6.29, 7.17, 18.13], [6.29, 4.77, 18.9], [4.5, 6.38, 19.72], [6.27, 7.98, 20.53], [6.27, 5.56, 21.28], [4.48, 7.2, 22.13], [8.04, 7.2, 2.56], [9.82, 5.56, 3.4], [9.83, 7.98, 4.17], [8.04, 6.39, 4.96], [9.82, 4.78, 5.78], [9.83, 7.17, 6.61], [11.56, 5.58, 7.45], [9.78, 3.99, 8.2], [9.78, 6.37, 9.14], [11.52, 4.78, 9.88], [7.8, 7.4, 10.46], [8.96, 5.81, 11.54], [11.8, 4.02, 12.44], [10.0, 5.5, 13.53], [8.1, 7.13, 14.03], [11.7, 4.73, 15.0], [9.87, 6.38, 15.77], [9.86, 3.97, 16.53], [11.65, 5.57, 17.34], [9.86, 7.17, 18.14], [9.85, 4.77, 18.92], [8.06, 6.38, 19.72], [9.85, 7.97, 20.54], [9.84, 5.56, 21.29], [8.05, 7.2, 22.13], [-1.35, 3.16, 11.38]]}, "notes_on_the_results": {"doubts": ["For Na in place of Cu, with one Cu vacancy, at the boundary: its highest hop along [1-20] moves 4 atoms at once, by 7.2 Å in all, in a cell only 8.8 Å wide, so its barrier may depend on that width."]}, "run_times": ["search for forms and paths on the learned potential PET-MAD, 24 runs (107 to 181 atoms): 1 to 2,418 s each on 8 vCPUs (AMD EPYC, AMD EPYC 9755, Intel Xeon).", "search for forms and paths on the learned potential PET-MAD, 4 runs (179 to 181 atoms): 38 to 2,490 s each on 16 vCPUs (AMD EPYC, AMD EPYC 9755, Intel Xeon).", "force constants on the learned potential PET-MAD, from which DFT's optimiser starts, 24 runs (179 to 181 atoms): 80 to 418 s each on 8 vCPUs (AMD EPYC, AMD EPYC 9755, Intel Xeon).", "r²SCAN relaxations of forms, paths and saddles in the DFT code, 30 runs (179 to 181 atoms): 14 to 116 s each on one H100.", "r²SCAN single point, with a search for lower electronic states, in the DFT code, 27 runs (107 to 181 atoms): 35 to 82 s each on one H100.", "PBEsol stresses of the perfect crystal, for its lattice, in the DFT code (1 atoms): 4 s on 16 vCPUs (AMD EPYC).", "PBEsol single point, with a search for lower electronic states, in the DFT code, 9 runs (179 to 181 atoms): 30 to 50 s each on one H100.", "RPBE stresses of the perfect crystal, for its lattice, in the DFT code (1 atoms): 5 s on 16 vCPUs (AMD EPYC).", "RPBE single point, with a search for lower electronic states, in the DFT code, 9 runs (179 to 181 atoms): 30 to 39 s each on one H100.", "r²SCAN single point, with a search for lower electronic states, in the DFT code, 2 runs (108 to 180 atoms): 371 to 819 s each on 16 vCPUs (AMD EPYC).", "PBEsol single point, with a search for lower electronic states, in the DFT code (180 atoms): 609 s on 16 vCPUs (AMD EPYC).", "RPBE single point, with a search for lower electronic states, in the DFT code (180 atoms): 500 s on 16 vCPUs (AMD EPYC).", "r²SCAN relaxations of forms, paths and saddles in the DFT code, 5 runs (107 to 108 atoms): 194 to 372 s each on 8 vCPUs (AMD EPYC 9755).", "PBEsol single point, with a search for lower electronic states, in the DFT code, 4 runs (107 to 108 atoms): 311 to 604 s each on 8 vCPUs (AMD EPYC, AMD EPYC 9755).", "RPBE single point, with a search for lower electronic states, in the DFT code, 4 runs (107 to 108 atoms): 339 to 777 s each on 8 vCPUs (AMD EPYC, AMD EPYC 9755)."]}